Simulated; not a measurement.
{"material": "amorphous Sn₇₀W₁₉Zn₁₁ oxide", "family": "amorphous oxide semiconductors", "design": {"base": "Sn", "second": "W", "second_percent": 19, "third": "Zn", "third_percent": 11, "fourth": null, "fourth_percent": 0}, "nominal_atomic_percent": {"O": 67.53, "Sn": 22.73, "W": 6.17, "Zn": 3.57}, "method": "The learned potential PET-MAD-S 1.6 cooled 6 melts of about 98 atoms (starting temperature 3300 to 3700 K) at 73 to 80 K/ps, with its pressure corrected to DFT's, to 45% of their starting temperature, and then to 300 K in a few ps. r²SCAN+rVV10 then relaxed each glass's atoms and volume at 0 K. Springs kept the hot anions from pairing. So fast a quench leaves more disorder than a real glass has, and the composition may really crystallise or unmix. VASP then calculated the cells in r²SCAN+rVV10 at one k-point, without spin. A cell counts as relaxed if no force is over 0.15 eV/Å. A learned potential proposes how the ions follow a strain or a field, and directions in which it slides are pinned. That can leave one cell's modulus a fifth too high. The moduli are Voigt's averages, an upper bound. Neighbours are counted within 1.32 times the cation's usual distance to its three nearest anions, and their means are over the cations. The mean bond length averages each kind of bond's median. The formation energy is from the elements' crystals and molecules, whose runs had their own cutoff and k-meshes, with no correction. The electrons' responses are plain r²SCAN's. ε∞ is from our DFT code, by perturbation theory on a 3×3×3 mesh, with the cells as VASP had relaxed them. The ions' part of κ is VASP's, with Born charges from a finite field at one k-point. The spectrum is VASP's, of independent electrons on a 3×3×3 mesh, with the empty bands raised by HSE06's shift. Tauc's line is fitted where α is 30,000 to 200,000 per cm, and no gap is given where it ends well below the cells' lowest transitions. The index is at 633 nm, from our DFT code's ε∞, with that spectrum's dispersion.", "check_against_measurements": {"summary": "Against measurements on dense films and bulk glasses of oxides and oxynitrides, this method's mean error, and its root-mean-square error in a change, were: density 1% low and 5% (45 cases); Young's modulus 18% low and 21% (29 cases); index 1% high and 3% (34 cases); dielectric constant κ 3% low and 37% (76 cases); Tauc gap 13% low and 23% (31 cases, and 1 with no value). Over amorphous materials of all sorts, they were 1% high and 2% for 50 bond lengths, and 1% high and 13% for 53 coordination numbers. No formation energy or thermal conductivity was compared. Those cases had ε∞ from VASP's finite field at one k-point, so the index and κ with our DFT code's ε∞ haven't been compared with measurements.", "properties": {"density": {"bar": "met", "least_change_taken_as_resolved": "12%"}, "Young's modulus": {"bar": "missed, with an error in a change of 21% (23% among films), against a bar of 11% and 64% for predicting no change", "least_change_taken_as_resolved": "26%"}, "refractive index": {"bar": "missed, with an error in a change of 4.1% among films, against a bar of 3.5% and 19% for predicting no change", "least_change_taken_as_resolved": "7%"}, "dielectric constant κ": {"bar": "missed, with an error in a change of 37% (45% among films), against a bar of 15% and 90% for predicting no change", "least_change_taken_as_resolved": "57%"}, "mean bond length": {"bar": "missed, with an error in a change of 2.7% among films, against a bar of 2% and 22% for predicting no change", "least_change_taken_as_resolved": "4%"}, "mean coordination number": {"bar": "missed, with an error in a change of 13% (15% among films), against a bar of 10% and 69% for predicting no change", "least_change_taken_as_resolved": "17%"}}}, "density_g_per_cm3": {"mean": 6.68, "standard_error": 0.043, "cells": 5}, "youngs_modulus_gpa": {"mean": 114.476, "standard_error": 6.475, "cells": 5}, "refractive_index": {"mean": 2.129, "standard_error": 0.012, "cells": 4}, "static_dielectric_constant": {"mean": 16.993, "standard_error": 0.963, "cells": 4}, "tauc_gap_ev": {"mean": 3.262, "standard_error": 0.075, "cells": 4}, "mean_coordination": {"mean": 5.712, "standard_error": 0.064, "cells": 5}, "mean_bond_length_angstrom": {"mean": 2.025, "standard_error": 0.002, "cells": 5}, "formation_energy_ev_per_atom": {"mean": -1.842, "standard_error": 0.003, "cells": 5}, "reuss_lower_bound_on_youngs_modulus_gpa": 103.728, "neighbours": {"O": {"Sn": {"number": 2.0, "median_distance_angstrom": 2.069}, "W": {"number": 0.488, "median_distance_angstrom": 1.847}, "Zn": {"number": 0.265, "median_distance_angstrom": 2.021}}, "Sn": {"O": {"number": 5.929, "median_distance_angstrom": 2.069}}, "W": {"O": {"number": 5.4, "median_distance_angstrom": 1.847}}, "Zn": {"O": {"number": 4.889, "median_distance_angstrom": 2.021}}}, "spectrum": {"note": "Near and below the gap it includes the defect states that so fast a quench leaves.", "photon_energy_ev": [2.3, 2.8, 3.3, 3.8, 4.3, 4.8, 5.3, 5.8, 6.3], "epsilon_2": [0.0, 0.008, 0.071, 0.329, 0.854, 1.652, 2.627, 3.42, 3.555]}, "notes_on_the_results": {"remarks": ["Cell 6 gave no relaxation. The relaxation stalled.", "HSE06's highest filled and lowest empty levels at Γ, which may be a defect's, lie 3.22, 2.56, 2.75, 3.01 eV apart in the cells. It puts the six levels on each side of the gap 1.11 eV further apart, on average, than r²SCAN does.", "Tauc's line is fitted to the cells' mean r²SCAN spectrum of independent electrons, raised by that much, where α is 30,000 to 200,000 cm⁻¹. α first reaches 10,000 cm⁻¹ at 3.50 eV and 100,000 cm⁻¹ at 4.50 eV.", "The cells' own indices are 2.106, 2.110, 2.154, 2.145, and those cells' mean density is 6.685 g/cm³."]}, "run_times": ["r²SCAN response to a field in our DFT code, 4 runs (96 to 101 atoms): 28 to 36 s each on one H100."]}